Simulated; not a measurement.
{"formula": "HfZr12Bi3", "space_group": "Pmmm", "property": "electric field gradients and quadrupole couplings", "method": {"name": "r²SCAN", "program": "dft", "known_error": "In our tests on 74 crystals, 83 quadrupole couplings of various elements lay typically 10% from the measured ones, and within 25% four times in five, though small ones can be far off."}, "notes": ["The gradients are for atoms at rest. Vzz is the tensor's principal value of largest size. A coupling is the size of eQVzz/h, for the isotope's tabulated quadrupole moment Q (Stone, IAEA, INDC(NDS)-0833, 2021, and for Bi arXiv:2503.19488). A site's number counts its element's sites in the structure's order. The gradients are calculated with harder PAW data than usual, which can change the gradients at elements other than Bi by about a tenth.", "Spin–orbit coupling is left out, which can move the gradients at and beside Hf and Bi. In our tests it moved some heavy elements' by next to nothing, and Bi's in Bi₂Se₃ by over half."], "caution": "Some of these results are doubtful; see the notes after them.", "values": {"sites": {"Hf": {"Vzz_1e21_V_per_m2": 5.93, "asymmetry": 0.68, "isotope": "177Hf", "quadrupole_coupling_size_MHz": 483, "highest_NQR_line_MHz": 98.4}, "Zr1": {"Vzz_1e21_V_per_m2": 12.3, "asymmetry": 1.0, "isotope": "91Zr", "quadrupole_coupling_size_MHz": 52.1, "highest_NQR_line_MHz": 13.8}, "Zr2": {"Vzz_1e21_V_per_m2": 4.89, "asymmetry": 0.16, "isotope": "91Zr", "quadrupole_coupling_size_MHz": 20.8, "highest_NQR_line_MHz": 6.21}, "Zr3": {"Vzz_1e21_V_per_m2": -9.58, "asymmetry": 0.48, "isotope": "91Zr", "quadrupole_coupling_size_MHz": 40.8, "highest_NQR_line_MHz": 11.7}, "Zr4": {"Vzz_1e21_V_per_m2": 6.8, "asymmetry": 0.17, "isotope": "91Zr", "quadrupole_coupling_size_MHz": 29.0, "highest_NQR_line_MHz": 8.64}, "Zr5": {"Vzz_1e21_V_per_m2": 6.75, "asymmetry": 0.7, "isotope": "91Zr", "quadrupole_coupling_size_MHz": 28.7, "highest_NQR_line_MHz": 7.99}, "Bi1": {"Vzz_1e21_V_per_m2": -1.63, "asymmetry": 0.7, "Vzz_axis": "along a", "isotope": "209Bi", "quadrupole_coupling_size_MHz": 16.6, "highest_NQR_line_MHz": 2.65}, "Bi2": {"Vzz_1e21_V_per_m2": -0.92, "asymmetry": 0.04, "Vzz_axis": "along a", "isotope": "209Bi", "quadrupole_coupling_size_MHz": 9.37, "highest_NQR_line_MHz": 1.56}}}, "structure": {"cell": {"a": 5.676, "b": 5.709, "c": 11.397}, "sites": [["Hf", "1a", 0, 0, 0], ["Zr", "2k", 0.2428, 0.5, 0], ["Zr", "2l", 0.25, 0.5, 0.5], ["Zr", "2s", 0.5, 0, 0.1261], ["Zr", "2s", 0.5, 0, 0.3784], ["Zr", "4u", 0, 0.2459, 0.2471], ["Bi", "1c", 0, 0, 0.5], ["Bi", "2t", 0.5, 0.5, 0.2517]], "relaxed_in": "r²SCAN", "starting_structure": "a guess, made by putting other elements into another crystal's structure, and relaxing or resizing it with learned potentials"}, "ground_state": {"method": "r²SCAN", "program": "dft", "energy_above_hull_meV_per_atom": 41, "magnetic_order": "none"}, "notes_on_the_results": {"notes": ["At Bi1, a coarser mesh of k-points changes the gradient by 5%.", "At Bi2, a coarser mesh of k-points changes the gradient by 5%.", "By Löwdin's projections, Bi1's p orbital along the axis of Vzz holds 1.21 electrons, and the two across it 1.22 each on average; Bi2's p orbital along the axis of Vzz holds 1.24 electrons, and the two across it 1.24 each on average. These counts move charge from anions to cations, so they compare only between sites with like neighbours, and to about 0.03 electron. In our tests an imbalance of under 0.2 electron followed the gradient poorly.", "At Hf, Zr1, Zr2, Zr3, Zr4 and Zr5, a coarser mesh of k-points may change the gradient by up to a quarter, or by 0.04 × 10²¹ V/m² where it is small.", "Where the asymmetry is near 1, Vzz's sign and axis say little."]}, "run_times": {"this_property": ["r²SCAN single point with electric field gradients, 2 runs (16 atoms, 800 eV cutoff): 42 s (512 k-points) and 42 s (216 k-points) on 16 vCPUs.", "r²SCAN single point (16 atoms, 216 k-points): 40 s on 16 vCPUs (Intel Xeon).", "Together these used 33 vCPU-minutes."]}}